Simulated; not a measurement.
{"kind": "a ferroelectric domain wall's energy and its barrier to moving", "material": "GaN", "phase": "wurtzite (P6₃mc), whose non-polar parent has flat hexagonal layers. That phase is assumed, and needn't be the stable one, nor switch in practice", "condition": "a bulk crystal strained across its polar axis, by +4% in both directions, with c relaxed, as in a film", "wall": "180° wall on (10-10), the zigzag inversion boundary IDB*", "method": "Plane-wave PAW DFT at 0 K, with no applied field and no zero-point energy, in our DFT code, whose builds are named with the runs below. The main method is r²SCAN+rVV10, on whose forces the structures were relaxed. The periodic cell has 36 sites and two walls, and is 26 Å long. Its first two vectors are the single domain's, and its third was free, under that domain's own stress, so that the energies are enthalpies. The two domains were joined at a plane and relaxed, from 3 starts. The learned potential PET-MAD then relaxed 15 shaken or shifted copies of one wall, and found no other low form that passed our tests. The step is a climbing elastic band of 7 images, on which one wall moves by 2.86 Å to its next like place, everywhere at once. PET-MAD relaxed 4 starting paths, and DFT 1 of them, with steps that the potential proposed. All that was done again in r²SCAN and PBEsol, each from its own relaxed crystal. The values in LDA and HSE06 are single points on the main method's structures, stretched to each one's own lattice, which tend to agree better than separate relaxations would. Our DFT code's energies are on a 4×6×1 k-mesh through Γ, where the relaxations had it shifted, at a cutoff of 540 eV (510 in HSE06). Its search for lower electronic states was on for each of those points, which were closed shells, without spin. A real wall moves far more easily, by small nuclei and with the help of heat.", "numerical_checks": "In a few early wurtzites and PbTiO₃, VASP's wall energies and barriers on the same structures lay within 3% of these. In 19 walls a search three times as wide changed no energy by over 0.1%, and lowered no barrier by over 3.4 mJ/m² (7%). In short cells of 17 wurtzites and PbTiO₃ the RPA's wall energies lay 3 to 14% over r²SCAN's, and its barriers within 9%. In AgI, CuI and CuBr its energies were 25 to 290% higher, and its barriers up to 41%. In nine fluorites its energies lay within 3%, but for the Pbca wall's, which were about 10 mJ/m² (35 to 71%) lower, and its barriers were up to 54% higher. In longer cells GaN's values moved by under 1%, and the energy and barrier of PbTiO₃'s 90° wall by 1.5 and 11%.", "series": ["The 180° wall on (10-10), the zigzag inversion boundary IDB*, in bulk GaN that is strained across its polar axis, changing the biaxial strain"], "lab_check": "No measured barrier or binding energy was found, nor any directly measured wall energy, so those are unchecked. The main method met five of six marks on walls' structure and gap, which were set beforehand. At GaN's (10-10) wall one domain's Ga layers lie 7.5 pm along c from the other's N layers, against a measured 8 ± 1 (7% less), and the wall expands by 4.7 pm, against 0 ± 4, which is the miss (1.7% of the planes' spacing; Labat et al., doi:10.1021/acsnano.5b03857). That plane is lower than (11-20), as is seen. The gap there is unchanged within 0.4%, where luminescence suggests a fall of 0.55% (arXiv:1607.04036). That met its mark only barely, so small changes of a gap shouldn't be trusted. In GaN with 31% Sc, the steps between facing columns are 2% larger for the metals, and 15% smaller for N, than those imaged in a film that its authors modelled at that share (arXiv:2312.08645).", "wall_energy_mJ_per_m2": {"r²SCAN+rVV10": 268.2, "r²SCAN": 253.5, "PBEsol": 248.6, "LDA": 270.8, "HSE06": 245.7}, "barrier_to_one_step_mJ_per_m2": {"r²SCAN+rVV10": 415.4, "r²SCAN": 417.1, "PBEsol": 395.9, "LDA": 418.9, "HSE06": 417.7}, "agreement": "The methods agree on the sign of the wall's energy, and span 9% of the largest value. The methods agree on the sign of the barrier, and span 5% of the largest value.", "frame": "The wall lies in the xy plane, with the domain A above it and B below, and a step moves it upwards, so that B grows. From the non-polar parent, A's cations are shifted against its anions towards +x, and B's towards −x, and at a 90° wall both towards +z as well. A row is a line of atoms along x.", "in_r²SCAN+rVV10": {"single_domain": {"lattice_Å": {"a": 3.304, "c": 5.074}, "tensile_stress_GPa": {"a": 15.5, "c": 0.0}, "change_of_polarisation_as_the_wall_passes_by_Berry_phases_µC_per_cm2": 240.5}, "expansion_across_the_wall_pm": 5, "offset_of_A's_cation_lattice_from_B's_along_x_and_y_pm": [66, 0], "rows_across_the_wall": {"columns": "element, height above the wall (Å), shift along x (Å) from the middle of its three anions in the basal plane and the two along c", "rows": ["Ga -4.8 -0.578", "Ga -3.8 -0.583", "Ga -1.9 -0.575", "Ga -1.0 -0.461", "Ga 1.0 0.461", "Ga 1.9 0.575", "Ga 3.8 0.583", "Ga 4.8 0.578", "Ga 6.7 0.579"]}, "bonds_and_charges": {"about": "An ion's neighbours are the counter-ions within 1.27 times the mean of its three shortest bonds.", "in_a_domain": {"Ga": {"ions_by_number_of_neighbours": {"4": 2}, "shortest_mean_longest_bond_Å": [1.958, 1.985, 1.994], "least_and_most_Bader_charge": [1.65, 1.65]}, "N": {"least_and_most_Bader_charge": [-1.65, -1.65]}}, "within_2.9_Å_of_the_wall": {"Ga": {"ions_by_number_of_neighbours": {"4": 4}, "shortest_mean_longest_bond_Å": [1.954, 1.983, 2.008], "least_and_most_Bader_charge": [1.65, 1.66]}, "N": {"least_and_most_Bader_charge": [-1.66, -1.65]}}, "the_same_at_the_top_of_the_step": {"Ga": {"ions_by_number_of_neighbours": {"4": 5}, "shortest_mean_longest_bond_Å": [1.945, 1.997, 2.421], "least_and_most_Bader_charge": [1.64, 1.66]}, "N": {"least_and_most_Bader_charge": [-1.68, -1.65]}}}, "step": {"wall's_area_in_the_cell_Å2": 16.8, "images'_energies_meV": [0, 10, 144, 435, 370, 378, 435, 243, 0], "share_of_the_step's_dipole_by_formal_charges": [0.0, 0.0, 0.11, 0.33, 0.47, 0.55, 0.67, 0.85, 1.0], "furthest_move": "Ga, by 0.63 Å", "order": "The cell's 2 moving rows go one after another."}}, "in_r²SCAN": {"lattice_Å": {"a": 3.311, "c": 5.087}, "tensile_stress_GPa": {"a": 15.3, "c": 0.0}, "change_of_polarisation_as_the_wall_passes_by_Berry_phases_µC_per_cm2": 240.2}, "in_PBEsol": {"lattice_Å": {"a": 3.31, "c": 5.086}, "tensile_stress_GPa": {"a": 14.5, "c": 0.0}, "change_of_polarisation_as_the_wall_passes_by_Berry_phases_µC_per_cm2": 240.2}, "band_edges": {"about": "On the k-mesh, with the potentials lined up in the middles of the domains.", "r²SCAN+rVV10": {"gap_of_a_single_domain_eV": 1.835, "gap_of_the_cell_with_walls_eV": 1.8, "shifts_of_its_valence_and_conduction_edges_eV": [0.03, 0.0]}, "HSE06": {"gap_of_a_single_domain_eV": 2.652, "gap_of_the_cell_with_walls_eV": 2.618, "shifts_of_its_valence_and_conduction_edges_eV": [0.03, -0.01]}}, "structure_in_r²SCAN+rVV10": {"about": "The atoms within 5.5 Å of the plane where the domains were joined, in Å.", "cell": [[5.074, 0.0, 0.0], [0.0, 3.304, 0.0], [0.001, 1.653, 25.862]], "atoms": ["Ga -0.253 1.652 -4.786", "N 2.863 1.652 -4.791", "Ga 2.280 0.000 -3.844", "N 0.325 0.000 -3.835", "Ga -0.252 0.000 -1.916", "N 2.868 0.000 -1.932", "Ga 2.302 1.652 -1.003", "N 0.314 1.652 -0.990", "Ga 0.389 1.652 1.017", "N 2.377 1.652 1.004", "Ga 2.943 3.305 1.930", "N -0.177 3.304 1.946", "Ga 0.411 3.305 3.857", "N 2.366 3.305 3.849", "Ga 2.944 1.653 4.800", "N -0.171 1.653 4.805"]}, "run_times": ["r²SCAN+rVV10 relaxation of the unit cell in our DFT code, with starts or steps proposed by the learned potential PET-MAD, and its Berry phases, 2 runs (4 atoms): 25 to 30 s each on 8 vCPUs (AMD EPYC).", "r²SCAN+rVV10 relaxations and elastic bands of a clean wall in our DFT code, with starts or steps proposed by the learned potential PET-MAD (36 atoms): 329 s on 8 vCPUs (AMD EPYC).", "r²SCAN+rVV10 single points in our DFT code, with a search for lower electronic states (36 atoms): 43 s on 8 vCPUs (AMD EPYC).", "LDA relaxation of the unit cell in our DFT code, with starts or steps proposed by the learned potential PET-MAD, and its Berry phases, 2 runs (4 atoms): 28 to 38 s each on 8 vCPUs (AMD EPYC).", "LDA single points in our DFT code, with a search for lower electronic states (36 atoms): 29 s on 8 vCPUs (AMD EPYC).", "HSE06 relaxation of the unit cell in our DFT code, with starts or steps proposed by the learned potential PET-MAD, 2 runs (4 atoms): 28 to 33 s each on 8 vCPUs (AMD EPYC).", "HSE06 single points in our DFT code, with a search for lower electronic states (36 atoms): 29 s on one H200.", "r²SCAN relaxation of the unit cell in our DFT code, with starts or steps proposed by the learned potential PET-MAD, and its Berry phases, 2 runs (4 atoms): 25 to 35 s each on 8 vCPUs (AMD EPYC).", "r²SCAN relaxations and elastic bands of a clean wall in our DFT code, with starts or steps proposed by the learned potential PET-MAD (36 atoms): 516 s on 8 vCPUs (AMD EPYC).", "r²SCAN single points in our DFT code, with a search for lower electronic states (36 atoms): 35 s on 8 vCPUs (AMD EPYC).", "PBEsol relaxation of the unit cell in our DFT code, with starts or steps proposed by the learned potential PET-MAD, and its Berry phases, 2 runs (4 atoms): 22 to 30 s each on 8 vCPUs (AMD EPYC).", "PBEsol relaxations and elastic bands of a clean wall in our DFT code, with starts or steps proposed by the learned potential PET-MAD (36 atoms): 422 s on 8 vCPUs (AMD EPYC).", "PBEsol single points in our DFT code, with a search for lower electronic states (36 atoms): 30 s on 8 vCPUs (AMD EPYC)."]}